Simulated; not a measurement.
{"reaction": "GeMe3(iPr) → GeHMe3 + propene", "what": "β-Hydride elimination from iPr in isopropyltrimethylgermane, in the gas", "ligands": {"Me": "methyl", "iPr": "isopropyl"}, "about": "Each species is calculated as one uncharged molecule in vacuum, in its lowest form found, whatever its form in a real solid, liquid or vapour. Molecules are chosen to fill series, and some have never been made.", "series": ["β-Hydride elimination from iPr in MMe3(iPr), in the gas", "β-Hydride elimination from X in GeMe3X, in the gas", "β-Hydride elimination from iPr in Ge(iPr)Z3, in the gas"], "method": {"program": "The DFT code, in Gaussian basis sets, with all electrons and scalar relativity (X2C).", "structures": "Shapes, conformers and spins were searched with the learned potential OrbMol-v2. The lowest few of each spin were then relaxed in PBE0-D3(BJ), which also gave the harmonic vibrations. That used x2c-TZVPPall on C and H, and the energies' basis on other atoms.", "energies": "Single points on those structures, each with a search for lower electronic states, in x2c-TZVPPall (quadruple zeta from K on) with added diffuse functions, and with no counterpoise correction. Open shells are unrestricted, and so is a singlet where that lowers it. Each species has the spin that is lowest in ωB97M-V, which is the main method. ωB97M(2) is a double hybrid.", "CCSD(T)": "On restricted Hartree–Fock orbitals, in x2c-TZVPPall, plus MP2's change on going to x2c-QZVPPall with added diffuse functions. Hf to Hg instead have cc-pwCVTZ-PP and cc-pwCVQZ-PP, with core potentials. The valence is correlated, with any shells just under it, and the rest is frozen. It isn't extrapolated to a complete basis.", "thermal_terms": "An ideal gas at 1 bar, of rigid rotors with PBE0-D3(BJ)'s unscaled harmonic vibrations. The entropy of modes under about 100 cm⁻¹ is damped by Grimme's formula. Only one conformer counts, so entropies and free energies of floppy molecules are rough. All the methods share these terms, and the spin–orbit shift.", "charges_and_bond_orders": "Intrinsic charges and spin populations come from the DFT code's own form of intrinsic atomic orbitals, and bond orders are Wiberg–Mayer indices in similar orbitals.", "spin_orbit_coupling": "Only degenerate radicals' first-order lowering is counted, from their PBE0 orbitals, or for a free atom from the DFT code's built-in PBE atom."}, "check_against_measurements": "This kind of step is unchecked, as the check had no such case. On 16 measured enthalpies of reductive elimination (of H2, CH4, SiH4 or a halogen, mostly from groups 13 and 14), ωB97M-V is off by a mean of 11 kJ/mol (3.7%), and passes the marks that were set beforehand.", "check_of_the_search": "Of 139 random reactions that were searched again, with 2.5 times the effort and other random starts, 0 of 263 species and 2 of 32 saddles came out over 4 kJ/mol lower. The largest fall in a barrier was 41 kJ/mol (13%). The reaction enthalpies moved by a mean of 0.1 kJ/mol (0.04%). That leaves out 1 whose repeat hadn't ended.", "products_less_reactants": {"enthalpy_at_298_K_kJ_per_mol": {"ωB97M-V": 103.9, "PBE0-D3(BJ)": 113.1, "r²SCAN-D4": 104.0, "ωB97M(2)": 106.0, "CCSD(T)": 104.3}, "agreement": "The 5 values agree on its sign. They span 9 kJ/mol, or 9% of ωB97M-V's.", "its_parts_kJ_per_mol": {"ωB97M-V electronic energy": 118.6, "spin–orbit shift": 0.0, "PBE0-D3(BJ) zero-point energy": -15.5, "heating to 298 K": 0.8}, "PBE0-D3(BJ)_entropy_at_298_K_J_per_mol_K": 164, "ωB97M-V_Gibbs_energy_at_1_bar_kJ_per_mol": {"298 K": 55, "500 K": 21, "700 K": -13}, "D3(BJ)_dispersion's_part_of_PBE0's_value_kJ_per_mol": 16.6}, "barrier": {"path": "One step, in the reactant's spin, in which a hydrogen moves from the ligand's β carbon to the centre, through a four-membered ring. No other mechanism was searched, and one may be faster.", "search": "It's the lowest found in 16 tries with the learned potential OrbMol-v2, refined in PBE0-D3(BJ). It was followed downhill to both sides in PBE0-D3(BJ) too.", "check_against_measurements": "This reaction counts as unchecked, as the check had too few cases like it. A check on 9 measured activation energies (of β-hydride elimination from alkyls of B, Al and Ga, and of the decay of SiH4, Si2H6 and GeH4) missed its marks, as only 5 gave a saddle in PBE0. With ωB97M-V added for such saddles, 9 of the same cases give one, and ωB97M-V is off by a mean of 10 kJ/mol (6.3%), and most on Si2H6, whose saddle lies under its products. Its changes between like molecules are 83% off, and too few are clear for a verdict.", "from_the_separate_reactants_to_the_saddle_without_tunnelling": {"enthalpy_at_298_K_kJ_per_mol": {"ωB97M-V": 395.6, "PBE0-D3(BJ)": 383.2, "r²SCAN-D4": 373.2, "ωB97M(2)": 402.5, "CCSD(T)": 399.9}, "agreement": "The 5 values agree on its sign. They span 29 kJ/mol, or 7% of ωB97M-V's.", "its_parts_kJ_per_mol": {"ωB97M-V electronic energy": 414.7, "spin–orbit shift": 0.0, "PBE0-D3(BJ) zero-point energy": -18.8, "heating to 298 K": -0.3}, "PBE0-D3(BJ)_entropy_at_298_K_J_per_mol_K": 2, "ωB97M-V_Gibbs_energy_at_1_bar_kJ_per_mol": {"298 K": 395, "500 K": 395, "700 K": 395}, "D3(BJ)_dispersion's_part_of_PBE0's_value_kJ_per_mol": -1.4}, "saddle_in_PBE0-D3(BJ)": {"imaginary_wavenumber_cm⁻¹": 964, "breaking": [{"bond": "C–H", "length_Å": 1.645, "order": 0.27}, {"bond": "Ge–C", "length_Å": 2.409, "order": 0.27}], "forming": [{"bond": "Ge–H", "length_Å": 1.776, "order": 0.35}], "moving_hydrogen's_intrinsic_charge_e": -0.19, "centre's_intrinsic_charge_e": 1.07, "atoms_Å": "Ge 0.000 0.000 0.000; C -1.774 0.921 0.057; H -2.333 0.605 0.939; H -2.371 0.730 -0.833; H -1.585 1.997 0.135; C 0.705 0.516 1.765; H 0.324 1.496 2.058; H 1.794 0.519 1.745; H 0.376 -0.218 2.503; C 0.851 0.593 -1.650; H 0.623 -0.110 -2.450; H 0.455 1.572 -1.927; H 1.930 0.647 -1.524; C -0.038 -2.414 -0.147; C -1.278 -1.957 -0.585; C -1.657 -1.898 -2.031; H 0.080 -2.768 0.871; H 1.175 -1.328 0.087; H 0.645 -2.868 -0.858; H -2.064 -1.844 0.152; H -2.494 -2.570 -2.252; H -1.965 -0.901 -2.368; H -0.823 -2.207 -2.666"}}, "rates": {"method": "Transition-state theory for this one path, with no tunnelling or recrossing. It's capped where the step or its reverse would outrun the collisions of hard spheres 5 Å across. It's the forward rate alone, in the high-pressure limit, so a small molecule at a reactor's pressure can be far slower, and a surface far faster. The rates aren't checked against measurements, and an error of 10 kJ/mol changes one 8-fold at 300 °C. The methods share their entropies, whose error can be tenfold too, and isn't in the spread.", "200 °C": {"log10_of_the_rate_per_s": {"ωB97M-V": -30.6, "PBE0-D3(BJ)": -29.2, "r²SCAN-D4": -28.1, "ωB97M(2)": -31.4, "CCSD(T)": -31.1}, "spread_across_methods_in_powers_of_ten": 3.2, "in_ωB97M-V": {"set_by": "the saddle", "ΔH_kJ_per_mol": 396, "log10_of_the_prefactor_of_exp(−ΔH/RT)_per_s": 13.1}}, "300 °C": {"log10_of_the_rate_per_s": {"ωB97M-V": -22.9, "PBE0-D3(BJ)": -21.8, "r²SCAN-D4": -20.9, "ωB97M(2)": -23.6, "CCSD(T)": -23.3}, "spread_across_methods_in_powers_of_ten": 2.7, "in_ωB97M-V": {"set_by": "the saddle", "ΔH_kJ_per_mol": 396, "log10_of_the_prefactor_of_exp(−ΔH/RT)_per_s": 13.2}}, "400 °C": {"log10_of_the_rate_per_s": {"ωB97M-V": -17.5, "PBE0-D3(BJ)": -16.5, "r²SCAN-D4": -15.8, "ωB97M(2)": -18.0, "CCSD(T)": -17.8}, "spread_across_methods_in_powers_of_ten": 2.3, "in_ωB97M-V": {"set_by": "the saddle", "ΔH_kJ_per_mol": 396, "log10_of_the_prefactor_of_exp(−ΔH/RT)_per_s": 13.2}}}, "species": [{"species": "GeMe3(iPr)", "name": "isopropyltrimethylgermane", "formula": "C6H16Ge", "spin": "singlet", "starts_relaxed": {"by the learned potential": 24, "by DFT, until clearly higher": 1}, "in_PBE0-D3(BJ)": {"bonds_to_the_centre": [{"ligand": "Me", "count": 3, "distances_Å": {"Ge–C": 1.954}, "bond_order": 0.91, "relaxed_force_constant_N_per_m": 254, "ligand's_intrinsic_charge_e": -0.25}, {"ligand": "iPr", "count": 1, "distances_Å": {"Ge–C": 1.971}, "bond_order": 0.86, "relaxed_force_constant_N_per_m": 240, "ligand's_intrinsic_charge_e": -0.23}], "angles_degrees": {"C–Ge–C": [109, 110]}, "centre's_charge_e": {"intrinsic": 1.0, "Bader": 1.59}, "dipole_moment_D": 0.13, "highest_filled_level_eV": -7.28, "orbital_gap_eV": 7.02, "zero_point_energy_kJ_per_mol": 533.5, "entropy_at_298_K_J_per_mol_K": 449, "strongest_harmonic_infrared_bands_[cm⁻¹,km/mol]": [[604, 56], [835, 143], [3026, 97], [3088, 67], [3143, 66]], "atoms_Å": "Ge 0.000 0.000 0.000; C -1.468 1.286 -0.095; H -2.211 1.077 0.676; H -1.959 1.242 -1.068; H -1.094 2.299 0.055; C 0.912 0.194 1.717; H 0.232 -0.032 2.540; H 1.273 1.216 1.840; H 1.767 -0.480 1.780; C 1.265 0.356 -1.446; H 2.103 -0.341 -1.409; H 0.779 0.260 -2.418; H 1.659 1.369 -1.360; C 0.403 -2.865 -0.057; C -0.708 -1.831 -0.174; C -1.488 -2.000 -1.470; H 0.004 -3.882 -0.122; H 0.943 -2.784 0.889; H 1.133 -2.754 -0.864; H -1.397 -1.960 0.669; H -1.905 -3.009 -1.551; H -2.318 -1.294 -1.545; H -0.844 -1.847 -2.341"}}, {"species": "GeHMe3", "name": "trimethylgermane", "formula": "C3H10Ge", "spin": "singlet", "starts_relaxed": {"by the learned potential": 16, "by DFT, until clearly higher": 1}, "in_PBE0-D3(BJ)": {"bonds_to_the_centre": [{"ligand": "H", "count": 1, "distances_Å": {"Ge–H": 1.539}, "bond_order": 0.93, "relaxed_force_constant_N_per_m": 255, "ligand's_intrinsic_charge_e": -0.12}, {"ligand": "Me", "count": 3, "distances_Å": {"Ge–C": 1.95}, "bond_order": 0.93, "relaxed_force_constant_N_per_m": 259, "ligand's_intrinsic_charge_e": -0.25}], "angles_degrees": {"C–Ge–C": [110], "C–Ge–H": [109]}, "centre's_charge_e": {"intrinsic": 0.86, "Bader": 1.55}, "dipole_moment_D": 0.51, "highest_filled_level_eV": -8.25, "orbital_gap_eV": 8.06, "zero_point_energy_kJ_per_mol": 308.7, "entropy_at_298_K_J_per_mol_K": 348, "strongest_harmonic_infrared_bands_[cm⁻¹,km/mol]": [[601, 93], [845, 185], [863, 59], [2094, 179], [3147, 56]], "atoms_Å": "Ge 0.000 0.000 0.000; H 0.802 0.991 -0.862; C -1.352 0.980 1.007; H -0.884 1.719 1.659; H -1.932 0.293 1.624; H -2.035 1.498 0.332; C -0.859 -1.306 -1.164; H -1.434 -2.017 -0.569; H -0.113 -1.858 -1.738; H -1.536 -0.812 -1.862; C 1.216 -0.905 1.227; H 0.664 -1.613 1.847; H 1.983 -1.451 0.678; H 1.708 -0.184 1.881"}}, {"species": "propene", "name": "propene", "formula": "C3H6", "smiles": "C=CC", "spin": "singlet"}], "run_times": ["search over shapes, conformers and spins, with the learned potential OrbMol-v2, 3 runs (9 to 23 atoms): 18 to 111 s each on 4 vCPUs (AMD EPYC).", "PBE0-D3(BJ) relaxations and vibrations, in the DFT code (23 atoms): 130 s on 8 vCPUs (AMD EPYC).", "single points in four functionals, with PBE0's charges and bond orders, in the DFT code, 2 runs (23 atoms): 127 to 128 s each on 8 vCPUs (AMD EPYC).", "PBE0-D3(BJ) relaxations and vibrations, in the DFT code, 2 runs (9 to 14 atoms): 12 to 91 s each on 4 vCPUs (AMD EPYC).", "single points in four functionals, with PBE0's charges and bond orders, in the DFT code, 2 runs (9 to 14 atoms): 27 to 69 s each on 4 vCPUs (AMD EPYC).", "CCSD(T) in a triple-zeta basis, and MP2 in a quadruple-zeta one, in the DFT code, 2 runs (23 atoms): 269 to 351 s each on 32 vCPUs (AMD EPYC).", "CCSD(T) in a triple-zeta basis, and MP2 in a quadruple-zeta one, in the DFT code (14 atoms): 48 s on 16 vCPUs (AMD EPYC).", "CCSD(T) in a triple-zeta basis, and MP2 in a quadruple-zeta one, in the DFT code (9 atoms): 7 s on 8 vCPUs (AMD EPYC).", "search for the saddle point, with the learned potential OrbMol-v2 (23 atoms): 465 s on 4 vCPUs (AMD EPYC).", "PBE0-D3(BJ) saddle search and vibrations, in the DFT code (23 atoms): 551 s on 8 vCPUs (AMD EPYC)."]}